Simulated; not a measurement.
{"formula": "Y6MgIn", "space_group": "P4/mmm", "property": "magnetic ground state among collinear orders", "method": {"name": "r²SCAN", "program": "dft", "known_error": "On metals with no moment on V to Ni or in an f shell in our tests, it told rightly whether a magnet has a net moment or is an antiferromagnet in 4 of 7, gave moments to 7 of 18 that have no magnetic order, and made weak magnets' moments several times too large. Its competing phases and elements may have used any of our builds. Put on one zero, their energies agreed within 0.13 meV per atom in nine of ten, but about one magnetic run in fifty ended in another state."}, "notes": ["The moments are spins alone, and a site's is that within a sphere whose radius is about 0.4 of its atom's shortest bond.", "A label such as Y1 counts that element's sites, in the structure's order.", "The polarisation is averaged over about 0.1 eV."], "caution": "Some of these results are doubtful; see the notes after them.", "structure": {"cell": {"a": 4.908, "c": 9.928}, "sites": [["Y", "1a", 0, 0, 0], ["Y", "1b", 0, 0, 0.5], ["Y", "4i", 0, 0.5, 0.2548], ["Mg", "1c", 0.5, 0.5, 0], ["In", "1d", 0.5, 0.5, 0.5]], "relaxed_in": "r²SCAN", "starting_structure": "a calculated one from the Alexandria database"}, "values": {"magnetic_order": "ferromagnetic", "kind_of_order_is_decided_in_this_method": false, "net_moment_μB_per_formula_unit": 3.35, "magnetisation_T": 0.16, "site_moments_μB": {"Y1": 0.34, "Y2": 0.4, "Y3": 0.37, "In": -0.07}, "spin_polarisation_at_fermi_level_percent": 43, "list_of_orders": [{"order": "parallel spins", "energy_meV_per_magnetic_atom": 0}, {"order": "spins opposed in none of the Y1–Y1 pairs at 4.91 Å, none of the Y2–Y2 pairs at 4.91 Å and all of the Y1–Y2 pairs at 4.96 Å (0.5 μB on only 1/3 of the Y)", "energy_meV_per_magnetic_atom": 4.8}, {"order": "spins opposed in all of the Y1–Y1 pairs at 4.91 Å (0.3 μB on only 1/6 of the Y)", "energy_meV_per_magnetic_atom": 13.2}]}, "ground_state": {"method": "r²SCAN", "program": "dft", "energy_above_hull_meV_per_atom": 61}, "notes_on_the_results": {"notes": ["By their coarse meshes of k-points, the list's energies can be several meV off.", "The magnetic order is undecided, since the lowest states are too close to rank with confidence. One of them has a net moment of 0.1 μB per formula unit, and the values are for another. DFT often gives a metal weak moments that the real one lacks, so this one's may not be real.", "This is the lowest state found from 16 collinear starts. The list's distances and energies, per Y, are from rougher runs with fewer k-points, on the structure relaxed from parallel spins. With the two compared states relaxed and with the full k-points, the best other state (spins opposed in half of the Y2–Y3 pairs at 3.46 Å, none of Y1–Y1 at 4.91 Å, none of Y2–Y2 at 4.91 Å and all of Y1–Y2 at 4.96 Å) lies 1.1 meV per Y higher. The list leaves out further states, from +19.8 up."]}}